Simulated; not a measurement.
{"formula": "MgZn2V3O8", "space_group": "C2/m", "property": "magnetocrystalline anisotropy and orbital moments", "method": {"name": "r²SCAN with spin–orbit coupling, by second variation with a local stand-in for r²SCAN's exchange–correlation kernel in the spins' response", "program": "dft", "known_error": "Our tests hardly cover such a crystal, and so don't give its error."}, "notes": ["These values belong to the calculated collinear order, which may well not be the real one, and another order would have others.", "Orbital moments are means over a site's atoms, within atomic spheres, in second variation, and positive where parallel to the atom's spin.", "The finest k-mesh has 480 points, with 163 empty bands and a smearing of 0.05 eV.", "The anisotropy is for 0 K, and includes the dipolar energy. We haven't tested the orbital moments against measurements.", "The remaining notes are on the crystal's structure and ground state.", "In our tests on oxides, the gap in r²SCAN with a U missed measured ones by 0.5 eV on average, and was about as often too wide as too narrow.", "r²SCAN+U can choose the wrong magnetic order, or give one to a crystal that really has none."], "caution": "Some of these results are doubtful; see the notes after them.", "values": {"anisotropy_constant_MJ_per_m3": 0.074, "anisotropy_energy_meV_per_magnetic_atom": 0.023, "easy_axis": "[1 0.03 −0.59]", "hard_axis": "[0 1 0.01]", "direction_is_clear_of_the_known_error": false, "orbital_moments_μB": {"spins along [1 0.03 −0.59]": {"V2": -0.026, "V1": -0.02}, "spins along [0.46 0 1]": {"V2": -0.025, "V1": -0.029}}}, "structure": {"cell": {"a": 10.107, "b": 5.939, "c": 5.987, "beta": 125.23}, "sites": [["Mg", "2a", 0, 0, 0], ["Zn", "4i", 0.3755, 0, 0.1328], ["V", "2c", 0, 0, 0.5], ["V", "4f", 0.25, 0.25, 0.5], ["O", "4i", 0.2352, 0, 0.7264], ["O", "4i", 0.246, 0, 0.2777], ["O", "8j", 0.0103, 0.2279, 0.2699]], "relaxed_in": "r²SCAN+U (U = 1 eV on V)", "starting_structure": "a calculated one from the Materials Project"}, "ground_state": {"method": "r²SCAN+U", "program": "dft", "energy_above_hull_meV_per_atom": 0, "magnetic_order": "antiferromagnetic"}, "notes_on_the_results": {"notes": ["In the calculated order, spins are opposed in half of the V1–V2 pairs at 2.93 Å and in all of the V2–V2 pairs at 2.97 Å. An element's sites are numbered as they come in the structure. The real crystal's pattern can be another.", "These values may be far off, even in sign, since it is an insulator whose V has 2 of one spin's d orbitals, and none of the other's, over 80% full.", "Spin–orbit coupling is added to the collinear state by second variation. In r²SCAN the spin moments within atomic spheres are V2 ±1.33, V1 ±1.04 μB. This calculation leaves out the U, so its moments and gap differ from the ground state's. Without spin–orbit coupling, and on a rough k-mesh, the gap is about 0.4 eV.", "The easiest direction comes out as [1 0.03 −0.59]. Spins along [0.46 0 1] cost 0.0225 meV per magnetic atom more, and along [0 1 0.01], the hardest, 0.0279. The barrier between the first two is K = 0.074 MJ/m³. K is less than semilocal functionals usually miss by in an insulator, so which direction is easier isn't settled.", "In meV per magnetic atom, the energy along [0.46 0 1] less that along [1 0.03 −0.59] is made of +0.0219 from spin–orbit coupling in second variation and +0.0006 from the dipolar fields of every atom's moment, an anion's too (without a sample's shape). Half the change in each element's spin–orbit energy is Mg +0.0000, Zn −0.0003, V +0.0239, O −0.0017. That splits what two elements cause together equally between them, and would add up to the first part if second order were exact.", "The remaining notes are on the crystal's structure and ground state.", "The crystal's relaxation began in space group P-1 with 14 atoms in the primitive cell, and ended within 0.03 Å of the higher symmetry of space group C2/m.", "In its magnetic order, a distortion shifts atoms by up to 0.03 Å, which is averaged out in the structure that is given."]}, "run_times": {"this_property": ["r²SCAN single point with force-theorem magnetic anisotropy, stopped by an error, 2 runs (28 atoms, 60 k-points, spin-polarised): 2.5 min and 9.4 min (480-point k-mesh for the non-self-consistent bands) on 16 vCPUs (AMD EPYC).", "r²SCAN single point with force-theorem magnetic anisotropy (28 atoms, 60 k-points, spin-polarised): 4.6 min on 16 vCPUs (AMD EPYC).", "r²SCAN single point with force-theorem magnetic anisotropy (28 atoms, 60 k-points, 480-point k-mesh for the non-self-consistent bands, spin-polarised): 8.2 min on 32 vCPUs (AMD EPYC).", "pymatgen, Ewald sums of magnetic dipoles: 1 s on 4 vCPUs (Intel Xeon).", "Together these used 8.7 vCPU-hours."]}}